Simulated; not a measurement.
{"property": "migration barrier of a dopant or an impurity", "host": "Y2O3", "host_structure": "bixbyite", "guest": "Fe", "defect": "interstitial Fe", "charge": 3, "unpaired_electrons": 5, "choice_of_charge": "A rough first look in r²SCAN tried the charges +3, +2, +1 and 0. This one was taken as the lowest of those over part of the gap. It needn't be the stable one at a given Fermi level.", "definition": "The highest point of the lowest path that was found on which the guest can travel without end in at least one direction, counted from the defect's lowest form (a form is a relaxed local minimum), at a fixed charge and spin. As for diffusion in equilibrium, the path needn't pass through that form, though a guest that starts there has to get out of it first. The guest may take a host atom's site while that atom stays beside it (within 3.3 Å for the lowest form, unless the path has a lower one, and about 4.7 Å on the way, or 0.3 Å more in the larger cell). It leaves out the energy to form the defect, and any trapping at others.", "method": "Plane-wave PAW DFT in our DFT code, on the host's r²SCAN lattice, with the supercell fixed and all atoms free. Forms were relaxed from many starts and joined by climbing-image elastic bands, in r²SCAN at 420 eV, in 80 sites with one mean-value k-point. The search then went on from its low forms and hops in 320 sites with the Γ point. In all it took 108 relaxations and 42 bands in r²SCAN. r²SCAN's barrier is from single points on the deciding structures, at 520 eV with one mean-value k-point. HSE06's adds to each of those the change from r²SCAN to HSE06 in the 80-site cell, where both relaxed the forms and the bands. HSE06 had no search of its own. The number of unpaired electrons was held, and a path on which it changes could be lower. A charged cell has a uniform background, and no correction, which would nearly cancel in a barrier. There is no zero-point, thermal, spin–orbit or added dispersion term.", "known_errors": "Against measured barriers of interstitials, r²SCAN missed 13 in covalent semiconductors, mostly silicon, by 0.11 eV on average (at worst 0.75 too low); 5 of H, Li and He in TiO₂, SnO₂ and In₂O₃ by 0.42 eV on average (at worst 1.15 too low); and 10 loosely measured ones, most in nitrides, by 0.43 eV on average (at worst 1.15 too low). HSE06 did about as well. None was of a halogen or in HfO₂, ZrO₂ or Al₂O₃, and a measured barrier can include trapping or be along a harder direction. The search can miss a lower form or path. A second one, with other random starts and twice the effort, moved 3 of 97 barriers by over 0.1 eV. VASP, on the same structures, came within 0.02 eV of 18 r²SCAN barriers of closed-shell defects in hosts with a gap, on average, and 0.11 at worst.", "migration_barrier_eV": {"r2SCAN": 1.33, "HSE06": 1.49}, "r2SCAN_barrier_is_for_travel": "in all three dimensions", "directions": {"about": "These are r²SCAN's as relaxed, and those by extent count from form A. Directions and planes are in the conventional cell, and stand for their equivalents, which together may span more dimensions than one path does. All but the lowest had a lighter search, and so are upper bounds.", "r2SCAN_barriers_by_extent_of_travel_eV": {"in all three dimensions": 1.33}}, "path": {"about": "Structures and energies here are r²SCAN's as relaxed, before the final single points, and energies count from form A. A letter stands for all of a form's copies by symmetry, and a hop may be taken either way. Up to five of the lowest forms are listed, with those on the path. Other atoms than those named may lie well off their sites.", "forms": {"A": {"r2SCAN_energy_eV": 0.0, "is": "Fe between the sites. Nearest to the guest are 4 O at 1.85 to 1.91 Å."}, "B": {"r2SCAN_energy_eV": 0.5, "is": "Fe between the sites. Nearest to the guest are 6 O at 2.07 to 2.09 Å."}, "C": {"r2SCAN_energy_eV": 0.63, "is": "Fe between the sites. Nearest to the guest are 4 O at 1.92 to 2.05 Å."}, "D": {"r2SCAN_energy_eV": 1.45, "is": "Fe 0.6 Å from a site of Y, with a displaced Y atom 2.9 Å from it. Nearest to the guest are 4 O at 1.86 to 2.02 Å."}}, "hops": [{"hop": 1, "between": ["A", "C"], "largest_moves": "Fe by 1.9 Å", "r2SCAN_energies_along_it_eV": [0.0, 0.56, 1.33, 1.13, 0.8, 0.63], "is_the_highest": true}], "a_sequence_of_hops_that_repeats": [1, 1], "at_the_highest_saddle": "Nearest to the guest are 3 O at 1.79 to 1.82 Å."}, "r2SCAN_as_relaxed_by_sites_in_the_supercell_eV": {"80": 1.38, "320": 1.33, "80, for the larger cell's form and saddle": 1.38}, "structures": {"about": "The cells are the host's r²SCAN ones. The atoms are those within 4.5 Å of the guest, in Å from it, as r²SCAN relaxed them. The saddle needn't lie beside the lowest form.", "space_group": "Ia-3 (206)", "conventional_cell_ang": [[10.609, 0.0, 0.0], [0.0, 10.609, 0.0], [0.0, 0.0, 10.609]], "supercell_ang": [[-10.609, 10.609, 10.609], [10.609, -10.609, 10.609], [10.609, 10.609, -10.609]], "lowest_form": ["Fe 0.00 0.00 0.00", "O 0.99 -1.12 -1.10", "O -0.99 -1.12 1.10", "O -1.23 0.96 -1.11", "O 1.23 0.96 1.11", "O 1.40 1.75 -1.56", "O -1.40 1.75 1.56", "Y 0.00 2.75 0.00", "Y 2.87 0.28 -0.40", "Y -2.87 0.28 0.40", "Y 0.11 0.32 -2.90", "Y -0.11 0.32 2.90", "Y 0.00 -2.98 0.00", "O -3.83 -0.75 -1.27", "O 3.83 -0.75 1.27", "O -1.32 -1.21 -3.70", "O 1.32 -1.21 3.70", "O -1.38 -3.60 -1.63", "O 1.38 -3.60 1.63", "Y 2.34 -2.47 -2.69", "Y -2.34 -2.47 2.69", "O 1.56 -0.84 -4.03", "O -1.56 -0.84 4.03", "O 3.91 -1.24 -1.62", "O -3.91 -1.24 1.62", "O -1.10 4.14 -1.20", "O 1.10 4.14 1.20", "O 1.50 -4.02 -1.28", "O -1.50 -4.02 1.28"], "highest_saddle": ["Fe 0.00 0.00 0.00", "O -1.57 0.73 0.48", "O 0.79 -1.50 0.61", "O 0.45 0.71 -1.61", "Y -0.86 -0.93 2.44", "Y 2.38 -0.78 -1.16", "Y -0.67 2.65 -0.75", "O 0.65 0.70 2.89", "O -1.97 -2.14 0.93", "Y -0.63 -3.04 -0.72", "O 0.85 -2.14 -2.22", "O 3.19 0.33 0.55", "O -2.03 -1.67 -1.93", "O 0.75 3.15 0.90", "Y -3.34 -0.71 -0.36", "Y -0.59 -0.72 -3.41", "Y 2.37 1.97 1.94", "O -2.21 0.43 3.40", "Y -2.95 2.06 2.00", "O 3.33 0.79 -2.34", "O 0.50 -2.14 3.55", "O 0.88 3.62 -1.99", "O -2.13 3.63 0.57", "Y 1.75 -3.39 2.03", "Y 1.75 2.05 -3.38", "O -2.01 3.22 -2.36"]}, "warnings_in_any_run_including_those_set_aside": {"cutoff_below_recommended": "The cutoff of 420 eV is below the recommended 500 eV.", "changed_orbitals": "An atom's p, d or f electrons moved to other orbitals or atoms between two SCF runs.", "changed_spin": "The magnetic moment of an atom or the cell changed by 0.9 Bohr magnetons between two SCF runs.", "neb_electronic_states": "The barrier may be based on energies from two different electronic states.", "neb_end_point": "The last end point is at least 0.646 eV higher than another geometry on the same side of the energy maximum, so the barrier from this end point is underestimated."}, "run_times": ["a first look at one charge, with several r²SCAN relaxations side by side, in our DFT code (81 atoms): 778 s on 16 vCPUs (AMD EPYC).", "a stretch of the search, which is many r²SCAN relaxations and elastic bands, in our DFT code, 2 runs (81 atoms): 2,366 to 6,234 s each on 16 vCPUs (AMD EPYC).", "r²SCAN single point, in our DFT code, 3 runs (81 atoms): 31 to 35 s each on 16 vCPUs (AMD EPYC).", "a stretch of the search, which is many r²SCAN relaxations and elastic bands, in our DFT code (321 atoms): 2,518 s on 32 vCPUs (AMD EPYC).", "r²SCAN single point, at the higher cutoff and on the finer mesh, in our DFT code, 2 runs (321 atoms): 377 to 408 s each on 16 vCPUs (AMD EPYC).", "relaxations in r²SCAN and then in HSE06, in our DFT code (81 atoms): 174 s on 16 vCPUs (AMD EPYC).", "elastic bands in r²SCAN and then in HSE06, with their ends' relaxations, in our DFT code (81 atoms): 671 s on 16 vCPUs (AMD EPYC).", "HSE06 single point, in our DFT code (81 atoms): 116 s on 16 vCPUs (AMD EPYC)."]}